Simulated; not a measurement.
{"formula": "CuGaF5", "space_group": "Immm", "property": "relaxed structure and formation energy", "method": {"name": "r²SCAN+U (U = 3 eV on Cu)", "program": "dft", "known_error": "On oxides, oxysalts and halides of mono- and divalent Cu in our tests, each left out of the fit of its elements' energies, it missed measured formation enthalpies by 0.02 eV per atom on average. Its competing phases and elements may have used any of our builds. Put on one zero, their energies agreed within 0.13 meV per atom in nine of ten, but about one magnetic run in fifty ended in another state."}, "notes": ["A learned potential took the relaxation's first steps, and DFT finished it. No distortion of lower symmetry was looked for, except any that an order of spins or orbitals brings, so the crystal may be unstable against one.", "The hull is built from a list of measured and predicted phases of these elements, in the same method. Most of those were relaxed by a learned potential and then loosely by DFT, which in a few left the potential's cell as it was.", "The energies of the metals with a U, and of O₂, F₂ and Cl₂, each have a shift that is fitted to measured formation enthalpies.", "A label such as F1 counts that element's sites, in the structure's order.", "The formation energy is relative to Cu's fitted energy, α-Ga and F₂'s fitted energy.", "Our list of phases has no other structure of this formula, so none was compared.", "Its gap is called direct or indirect in the zone of the magnetic cell, which is twice as large as the crystal's primitive cell and folds its bands.", "In our tests on five chlorides and bromides, the gap in r²SCAN with a U was up to 1.5 eV too narrow. We have tested no fluoride, whose gap may be several eV too narrow.", "r²SCAN+U can choose the wrong magnetic order, or give one to a crystal that really has none."], "caution": "Some of these results are doubtful; see the notes after them.", "structure": {"cell": {"a": 3.695, "b": 6.224, "c": 7.463}, "sites": [["Cu", "2a", 0, 0, 0], ["Ga", "2c", 0.5, 0.5, 0], ["F", "2d", 0.5, 0, 0.5], ["F", "4h", 0, 0.301, 0.5], ["F", "4i", 0, 0, 0.2463]], "relaxed_in": "r²SCAN+U (U = 3 eV on Cu)", "before_relaxation": {"source": "a calculated one from the Alexandria database", "space_group": "Immm", "cell": {"a": 3.756, "b": 6.339, "c": 7.563}, "sites": [["Cu", "2a", 0, 0, 0], ["Ga", "2c", 0.5, 0.5, 0], ["F", "2d", 0.5, 0, 0.5], ["F", "4h", 0, 0.3004, 0.5], ["F", "4i", 0, 0, 0.2457]]}}, "values": {"formation_energy_eV_per_atom": -2.418, "energy_above_hull_meV_per_atom": 54, "band_gap_eV": 3.16, "gap_is_direct": true, "least_direct_gap_eV": 3.16, "density_g_per_cm3": 4.42, "volume_Å3_per_atom": 12.26, "magnetic_order": "antiferromagnetic", "kind_of_order_is_decided_in_this_method": true, "net_moment_μB_per_formula_unit": 0.0, "dimensions_of_bonding": 3, "is_polar": false, "nearest_neighbours_Å": {"Cu–F": 1.84, "Ga–F": 1.85}, "neighbours": {"Cu": "6 F (2 at 1.84 and 4 at 2.22 Å, the nearest two 180° apart)", "Ga": "6 F (2 at 1.85, 2 at 1.87 and 2 at 1.89 Å) [GaF₆ octahedron]", "F1": "2 Ga at 1.85 Å (180° apart)", "F2": "1 Ga at 1.87 Å and 2 Cu at 2.22 Å", "F3": "1 Cu at 1.84 Å and 1 Ga at 1.89 Å (Cu–F–Ga 180°)"}, "shortest_distances_of_other_pairs_Å": {"Cu–Ga": 3.62, "Cu–Cu": 3.7, "Ga–Ga": 3.7}, "lowest_mixture_of_other_formulas": [{"formula": "GaF3", "space_group": "R-3c", "share_of_atoms": 0.571, "formation_energy_eV_per_atom": -2.918, "structure_is_from": "the Materials Project"}, {"formula": "CuF2", "space_group": "P2_1/c", "share_of_atoms": 0.429, "formation_energy_eV_per_atom": -1.878, "structure_is_from": "the Materials Project"}], "energy_above_that_mixture_meV_per_atom": 54}, "notes_on_the_results": {"notes": ["Through its 6 F, Cu shares edges with 2 Cu, and corners with 6 Ga. Through its 6 F, Ga shares corners with 6 Cu and 2 Ga (Ga–F–Ga 180°).", "Occupations of the d shells' natural orbitals, out of 1 for each spin, with U = 3 eV on Cu: Cu, majority 1.00 × 2, 0.99 × 2, 0.98 and minority 1.00 × 3, 0.99, 0.17.", "The electrons with a U may settle in several states, and this is the lowest that a search found in this cell."]}, "run_times": {"relaxation_and_ground_state": ["The learned potential PET-MAD, first guess at the structure, which DFT may not use (7 atoms): 14 s on 4 vCPUs (AMD EPYC).", "r²SCAN+U single point, 17 runs: from 4 s (7 atoms, 96 k-points, light settings) to 19 s (7 atoms, 500 k-points, spin-polarised) on 4 vCPUs (AMD EPYC), summing to 2.7 min.", "r²SCAN+U single point, 2 runs (spin-polarised): 10 s (28 atoms, 36 k-points, light settings) and 13 s (14 atoms, 250 k-points) on 16 vCPUs (AMD EPYC).", "r²SCAN+U search for the lowest filling of the orbitals, 2 runs (spin-polarised, light settings): 5 s (14 atoms, 18 k-points) and 8 s (7 atoms, 32 k-points) on 4 vCPUs (AMD EPYC).", "r²SCAN+U relaxation (7 atoms, 96 k-points, spin-polarised, 6 steps): 16 s on 4 vCPUs (AMD EPYC).", "r²SCAN+U single point with band energies, 2 runs (14 atoms, 250 k-points, spin-polarised): 14 s (bands at 38 k-points) and 23 s (bands at 109 k-points) on 16 vCPUs (AMD EPYC).", "Together these used 30 vCPU-minutes."]}}